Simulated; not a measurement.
{"formula": "CsAg3Se2", "space_group": "C2/m", "property": "Seebeck coefficient against doping and temperature", "of": {"carriers": "holes"}, "method": {"name": "Boltzmann equation at a constant relaxation time, on HSE06's bands with spin–orbit coupling, as our own script fitted them to its levels and r²SCAN's", "program": "The DFT code and BoltzTraP2 26.3.1", "known_error": "In our tests on 16 doped crystals with gaps under 1 eV in r²SCAN, it missed 66 measured coefficients by 20 μV/K in the median, and nine in ten by under 70. Our checks add no k-points between the lines that a note describes, so a value can occasionally be off by several times what they show, above all where many bands cross near an edge, as in a supercell."}, "notes": ["Each mass is that of one parabolic band with as many holes and the same conductivity or Seebeck coefficient. Those are of the holes alone, and count the undoped crystal's own among them.", "While one sign of carrier conducts, the coefficient depends on how the relaxation time changes with energy, and not on its length. The second set of values has scattering in proportion to the density of states, which in doped crystals missed measurements by more, nearly always falling short, and sometimes had the wrong sign.", "The highest power factor is sought among the dopings of 10¹⁷ to 10²¹ per cm³ that give the coefficient the carriers' own sign, and leave the Fermi level within 0.5 eV of the gap.", "Doping only moves the Fermi level in the static crystal's bands, which is crude at 10²¹ per cm³. Phonon drag and polarons are left out, and whether the crystal can be so doped or so heated isn't calculated.", "The remaining notes are on the crystal's structure and ground state.", "r²SCAN+rVV10 puts Cu's and Ag's filled d levels too high, so such a compound's gap is typically 0.6 to 1.1 eV too narrow, and can close."], "caution": "Some of these results are doubtful; see the notes after them.", "values": {"net_doping_per_cm3": [1e+18, 1e+19, 1e+20, 1e+21], "seebeck_coefficient_microvolt_per_K": {"300 K": [543, 346, 158, 38], "600 K": [618, 421, 226, 80], "900 K": [559, 473, 279, null]}, "seebeck_coefficient_with_scattering_by_density_of_states_microvolt_per_K": {"300 K": [501, 305, 130, -5], "600 K": [578, 381, 187, 23], "900 K": [-134, 407, 228, null]}, "seebeck_coefficient_by_axis_microvolt_per_K": {"best conducting": {"300 K": [543, 346, 158, 30], "600 K": [614, 416, 220, 70], "900 K": [622, 466, 271, 110]}, "second": {"300 K": [536, 339, 157, 78], "600 K": [645, 447, 258, null], "900 K": [466, null, null, null]}, "third": {"300 K": [566, 367, 172, 36], "600 K": [636, 438, 242, 89], "900 K": [null, 480, 296, null]}}, "conductivity_over_relaxation_time_1e18_per_ohm_m_s": {"300 K": [0.043, 0.42, 3.9, 22], "600 K": [0.034, 0.34, 3.2, 22], "900 K": [0.031, 0.28, 2.7, 20]}, "conductivity_over_relaxation_time_by_axis_1e18_per_ohm_m_s": {"best conducting": {"300 K": [0.11, 1.1, 10, 51], "600 K": [0.087, 0.86, 8.2, 50], "900 K": [0.073, 0.69, 6.6, 47]}, "second": {"300 K": [0.014, 0.13, 1.2, 12], "600 K": [0.012, 0.12, 1.1, 12], "900 K": [0.014, null, null, null]}, "third": {"300 K": [0.0044, 0.044, 0.45, 3.1], "600 K": [0.0041, 0.041, 0.4, 3.1], "900 K": [0.0066, 0.037, 0.36, 3.0]}}, "undoped_seebeck_coefficient_microvolt_per_K": {"600 K": -401, "900 K": -292}, "undoped_seebeck_coefficient_with_scattering_by_density_of_states_microvolt_per_K": {"600 K": -780, "900 K": -524}, "undoped_seebeck_coefficient_by_axis_microvolt_per_K": {"best conducting": {"600 K": 50, "900 K": 34}, "second": {"600 K": -801, "900 K": -575}, "third": {"600 K": -687, "900 K": -452}}, "undoped_conductivity_over_relaxation_time_1e18_per_ohm_m_s": {"600 K": 0.00055, "900 K": 0.02}, "undoped_conductivity_over_relaxation_time_by_axis_1e18_per_ohm_m_s": {"best conducting": {"600 K": 0.00071, "900 K": 0.025}, "second": {"600 K": 0.00049, "900 K": 0.019}, "third": {"600 K": 0.00044, "900 K": 0.016}}, "undoped_carriers_of_each_sign_per_cm3": {"600 K": 3900000000000000.0, "900 K": 1.6e+17}, "fermi_level_below_the_valence_band_top_eV": {"300 K": [-0.1, -0.04, 0.03, 0.21], "600 K": [-0.26, -0.14, -0.01, 0.2], "900 K": [-0.44, -0.26, -0.08, 0.17]}, "conductivity_mass_in_electron_masses": {"300 K": [0.66, 0.67, 0.72, 1.3], "600 K": [0.83, 0.83, 0.87, 1.3], "900 K": [1.0, 1.0, 1.0, 1.4]}, "seebeck_mass_in_electron_masses": {"300 K": [1.5, 1.5, 1.4, 1.3], "600 K": [1.3, 1.3, 1.3, 1.4], "900 K": [1.3, 1.3, 1.3, null]}, "highest_power_factor_over_relaxation_time_1e10_W_per_m_K2_s": {"300 K": 9.9, "600 K": 18, "900 K": null}, "doping_at_that_power_factor_per_cm3": {"300 K": 9e+19, "600 K": 2e+20, "900 K": null}, "seebeck_coefficient_at_that_power_factor_microvolt_per_K": {"300 K": 164, "600 K": 173, "900 K": null}, "gap_of_these_bands_eV": 0.94}, "structure": {"cell": {"a": 16.583, "b": 4.377, "c": 9.137, "beta": 112.23}, "sites": [["Cs", "4i", 0.138, 0, 0.0459], ["Ag", "4i", 0.0573, 0, 0.4051], ["Ag", "4i", 0.3112, 0, 0.5573], ["Ag", "4i", 0.4128, 0, 0.3638], ["Se", "4i", 0.1948, 0, 0.6879], ["Se", "4i", 0.4767, 0, 0.776]], "relaxed_in": "r²SCAN+rVV10", "starting_structure": "a measured one from the Crystallography Open Database"}, "ground_state": {"method": "r²SCAN+rVV10", "program": "dft", "energy_above_hull_meV_per_atom": 0, "magnetic_order": "none"}, "notes_on_the_results": {"notes": ["The bands are r²SCAN's, corrected by a fit to HSE06's own levels at 37 k-points. Near the edges the fit misses a point that is left out of it by about 5 meV, on average.", "The bands have a gap of 0.94 eV, against a gap of 0.50 eV in r²SCAN with spin–orbit coupling. HSE06 was made self-consistent on a thin k-mesh, which can widen a narrow gap by about 0.05 eV.", "Within 0.3 eV of their top, the valence bands have maxima at Γ (one valley), at Γ (one valley, 0.17 eV lower) and at the zone-boundary point k = (1, 0, −0.5) (one valley, 0.27 eV lower). Here k is in the reciprocal axes of the conventional cell. Valleys with a barrier of under 15 meV between them count as one. Where two bands cross, the interpolation can make the crossing look like a valley.", "The sums count the calculated bands' states within 1.2 eV of the band edges, with BoltzTraP2's limit on the Fermi function's argument (fd._FD_XMAX) set to 60. For the second set, our script finds the mean squared velocity at each energy in bins of 0.005 meV, on up to eight randomly shifted k-meshes.", "BoltzTraP2 interpolated the bands from 2,406 k-points that symmetry leaves distinct, and misses further points near the edges by about 1 meV. The crystal's lattice planes lie up to 8.5 Å apart, so each k-point near a band edge was put on a line of 16 across the zone, at right angles to those planes. As a check, the sums were repeated with lines of half as many, and with a Fourier series that is smoother from one line to the next, each time with other random shifts. That changes the given tables of Seebeck coefficients and conductivities by 5% or less, with a coefficient's size taken as at least 86 μV/K and at most 500. Any that it changes by over 5%, or doesn't give, is null, as is an axis's coefficient wherever its conductivity is. So is any mass or power factor that rests on one, or itself changes by over 10%, or whose best doping isn't settled.", "The undoped crystal's own electrons and holes change the coefficient by 10 μV/K or more up to 10¹⁸ per cm³ at 900 K, and the second set's often at heavier doping and lower temperature too. Those values hang on the gap, and on giving electrons and holes the same relaxation time.", "The undoped values hang on the gap, and the coefficient above all on the assumption that electrons and holes have the same relaxation time. At 600 K they hold only for a perfect crystal, since a real one's defects can outnumber so few carriers. At 300 K so few carriers cross the gap that they aren't given.", "The values without an axis are for grains of all orientations side by side. In so low a symmetry the axes are the conductivity's principal ones, which are found anew at each doping and temperature. It can conduct under 5% as well along the third as it does at best, so the coefficient there is of little use, and a few carriers of the other sign can set it."]}, "run_times": {"this_property": ["r²SCAN single point, 2 runs (12 atoms): 7 s (36 k-points) and 70 s (144 k-points) on 4 vCPUs.", "r²SCAN single point with band energies, 3 runs (12 atoms, 80 k-points): from 18 s (bands at 11 k-points) to 32 s (bands at 142 k-points) on 4 vCPUs (Intel Xeon 6975P-C), summing to 76 s.", "r²SCAN+SOC single point with band energies, 8 runs (12 atoms, 80 k-points): from 15 s (bands at 8 k-points) to 77 s (bands at 54 k-points) on 16 vCPUs, summing to 5.9 min.", "Gaussian-process model of a hybrid's correction to the bands, 3 runs: 2 s each on 4 vCPUs (AMD EPYC), summing to 6 s.", "HSE06+SOC single point with band energies, 4 runs (12 atoms, 16 k-points, light settings): from 53 s to 3.5 min (both of those: bands at 6 k-points) on 32 vCPUs, summing to 8.7 min.", "r²SCAN+SOC single point with band energies, 26 runs (12 atoms, 80 k-points): from 45 s to 4.2 min (both of those: bands at 81 k-points) on 16 vCPUs (Intel Xeon), summing to 51 min.", "BoltzTraP2, band interpolation and Boltzmann transport, 3 runs (12 atoms, 8 bands): from 16 s (1,214 irreducible k-points) to 36 s (2,406 irreducible k-points) on 4 vCPUs (AMD EPYC), summing to 80 s.", "BoltzTraP2, band interpolation and search for valleys (12 atoms, 8 bands, 326 irreducible k-points): 4 s on 4 vCPUs (AMD EPYC).", "Together these used 20 vCPU-hours."]}}